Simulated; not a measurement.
{"formula": "SrNiF5", "space_group": "P2_12_12_1", "property": "orbital make-up of the electronic states", "method": {"name": "r²SCAN+U (U = 2.4 eV on Ni), with Löwdin's projections of the states", "program": "our DFT code", "known_error": "In our tests on eleven compounds of Cr to Ni, VASP's U, which acts on other orbitals than our DFT code's, gave the d states 1 to 9 points more of the valence edge, in one made the lowest empty state another band's, and moved the d states' centre up by up to 0.4 eV and the anion's p down by up to 0.6 in the five where those were compared, while another choice of orbitals often changes a share by 10 to 60% of itself."}, "notes": ["Our DFT code projects the states on free atoms' orbitals, made orthogonal by Löwdin's method, and our own script averages over energy, so counts and shares are approximate.", "A shell's centre is the mean energy of the middle 80% of its filled states, over all its element's atoms, and its marks are the means around their 10% and 90% points. Its count includes its share of the bonds, so a formally empty shell has one too.", "What a shell has below the lowest energy that is counted, as in the 2s bands of N, O and F, is left out, so its count can be short.", "Energies are from the valence-band top, and states are counted down to −12 eV. A shell may have gaps between its marks, so its centre is a mean and needn't be a level. Weight in a distant band can pull a mark far out, and the centre too.", "The U lowers the filled states of the shell that it acts on and raises the empty ones, so these figures depend on its size.", "The shares of the highest filled and the lowest empty state are means over any states that are degenerate with them. Those within 0.3 eV can differ, since a flatter band nearby can outweigh that state.", "The rest of the states lies in shells that aren't named, such as most elements' outer s, or in no orbital, as between the atoms. Most metals' empty p shells aren't projected on, so their neighbours' counts and shares take in part of that weight.", "The empty d shell of Sr is projected on for the shares, and not for the counts.", "The d shell of Sr is wide enough to take in part of the neighbours' states, so its weight in the filled states can be too high.", "The remaining notes are on the crystal's structure and ground state.", "In our tests on five chlorides and bromides, the gap in r²SCAN with a U was up to 1.5 eV too narrow. We have tested no fluoride, whose gap may be several eV too narrow.", "r²SCAN+U can choose the wrong magnetic order, or give one to a crystal that really has none."], "caution": "The crystal's structure or ground state is in some doubt; see the notes after the results.", "structure": {"cell": {"a": 4.819, "b": 5.472, "c": 13.24}, "sites": [["Sr", "4a", 0.2572, 0.1391, 0.339], ["Ni", "4a", 0.1686, 0.8749, 0.5859], ["F", "4a", 0.0111, 0.1222, 0.5188], ["F", "4a", 0.1106, 0.3782, 0.8222], ["F", "4a", 0.0533, 0.1231, 0.9917], ["F", "4a", 0.1483, 0.8978, 0.1774], ["F", "4a", 0.1891, 0.3774, 0.1564]], "relaxed_in": "r²SCAN+U (U = 2.4 eV on Ni)", "starting_structure": "a guess, made by putting other elements into another crystal's structure, and relaxing or resizing it with learned potentials"}, "values": {"filled_shells": {"Ni 3d": {"electrons_per_atom": 7.9, "centre_eV": -3.33, "lower_mark_eV": -5.5, "upper_mark_eV": -1.1}, "F 2p": {"electrons_per_atom": 5.7, "centre_eV": -2.83, "lower_mark_eV": -5.0, "upper_mark_eV": -1.3}}, "shares_within_0.3_eV_of_the_valence_band_top_percent": {"F 2p": 63, "Ni 3d": 35, "Sr 4d": 1, "the rest": 2}, "shares_within_0.3_eV_of_the_conduction_band_bottom_percent": {"Ni 3d": 52, "F 2p": 46, "Sr 4d": 1, "the rest": 2}, "shares_of_the_highest_filled_state_percent": {"F 2p": 64, "Ni 3d": 34, "the rest": 1}, "shares_of_the_lowest_empty_state_percent": {"Ni 3d": 52, "F 2p": 44, "Sr 4d": 1, "the rest": 2}, "other_spins_edge_below_the_valence_band_top_eV": 0.98, "other_spins_edge_above_the_conduction_band_bottom_eV": 1.53, "top_and_bottom_have_opposite_spins": false}, "ground_state": {"method": "r²SCAN+U", "program": "our DFT code", "energy_above_hull_meV_per_atom": 0, "magnetic_order": "ferromagnetic"}, "notes_on_the_results": {"notes": ["The remaining notes are on the crystal's structure and ground state.", "The electrons with a U may settle in several states, and this is the lowest that a search found in this cell."]}, "run_times": {"this_property": ["Our DFT code, r²SCAN+U single point with density of states, 2 runs (28 atoms, 75 k-points, 600-point k-mesh for the density of states, spin-polarised): 5.0 to 6.2 min each on 16 vCPUs (Intel Xeon).", "Of these, the runs added for the analysis of the shells (methods run: r²SCAN+U) used 79 vCPU-minutes.", "Of these, the runs added for the analysis of the band edges (methods run: r²SCAN+U) used 99 vCPU-minutes.", "A calculation may also rest on runs that weren't added for it."]}}